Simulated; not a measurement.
{"formula": "BiSb3Te6", "space_group": "R3m", "property": "effective masses", "method": {"name": "HSE06 with spin–orbit coupling and without phonons, as the bare bands' conductivity masses, averaged over each edge's carriers at 300 K", "program": "dft"}, "notes": ["Coordinates of k are in the reciprocal axes of the conventional cell.", "The remaining notes are on the crystal's structure and ground state.", "The ground state's two gaps alone don't show whether spin–orbit coupling has inverted the bands.", "Without spin–orbit coupling, the gap in r²SCAN+rVV10 of a compound of Pb, Bi or Po can be far wider than the real one, as it is in PbTe and Bi₂Te₃.", "With spin–orbit coupling a gap in r²SCAN+rVV10 is usually too narrow, unless the bands are inverted, so it needn't be nearer the real one than the gap without."], "caution": "Some of these results are doubtful; see the notes after them.", "values": {"electron_mass_mₑ": 0.23, "electron_mass_in_the_lightest_direction_mₑ": 0.16, "electron_mass_in_the_heaviest_direction_mₑ": 2.1, "electron_density_of_states_mass_mₑ": 0.41, "effective_density_of_conduction_states_at_300_K_per_cm3": 6.6e+18, "hole_mass_mₑ": 0.16, "hole_mass_in_the_lightest_direction_mₑ": 0.13, "hole_mass_in_the_heaviest_direction_mₑ": 0.3, "hole_density_of_states_mass_mₑ": 0.53, "effective_density_of_valence_states_at_300_K_per_cm3": 9.8e+18}, "structure": {"cell": {"a": 4.31, "c": 62.267}, "sites": [["Bi", "3a", 0, 0, 0], ["Sb", "3a", 0, 0, 0.1034], ["Sb", "3a", 0, 0, 0.4999], ["Sb", "3a", 0, 0, 0.6017], ["Te", "3a", 0, 0, 0.1937], ["Te", "3a", 0, 0, 0.2999], ["Te", "3a", 0, 0, 0.4097], ["Te", "3a", 0, 0, 0.6949], ["Te", "3a", 0, 0, 0.8017], ["Te", "3a", 0, 0, 0.9081]], "relaxed_in": "r²SCAN+rVV10", "starting_structure": "a calculated one from the Materials Project"}, "ground_state": {"method": "r²SCAN+rVV10", "program": "dft", "energy_above_hull_meV_per_atom": 0, "magnetic_order": "none"}, "notes_on_the_results": {"notes": ["Electrons at 300 K, from the DFT code's levels in HSE06, with spin–orbit coupling. The sums are on a k-mesh of 23,232 points, which is filled where there are carriers. HSE06's levels were found at 88 distinct points, and give a gap of 0.13 eV. The electrons lie in one valley that takes in k = (0, 0, 0.88) and the points equivalent to it. Another minimum is 0.49 eV further from the gap, in six valleys near k = (0.24, 0, 1.25).", "Over all their valleys, the conductivity mass is 0.16 mₑ in the ab plane and 2.10 along c, with a harmonic mean of 0.23. The density-of-states mass is 0.41 mₑ, and so the complexity factor is 2.4, which is that mass over the conductivity mass's harmonic mean in all three directions, both unrounded, to the power 3/2. Among the calculated states within 0.1 eV of the edge, the next band lies at least 0.14 eV higher at the same wavevector.", "The sums are corrected by the error that their k-mesh leaves in r²SCAN, which changes the mean mass by 10%.", "By our limits, HSE06 was made self-consistent on a thinned k-mesh here. In our tests such a mesh left light masses up to 7% off where the direct gap was under 0.8 eV.", "The least direct gap is only 0.16 eV. Light masses often go nearly as that gap, and then share HSE06's error in it. Their mean at 300 K can be well above the mass at the edge itself.", "Holes at 300 K, from the DFT code's levels in HSE06, with spin–orbit coupling. The sums are on a k-mesh of 52,272 points, which is filled where there are carriers. HSE06's levels were found at 331 distinct points, and give a gap of 0.13 eV. The holes lie in one valley at Γ. The valley that holds the edge is spread out in k, with states within 26 meV of the edge up to 0.18 Å⁻¹ from it.", "Over all their valleys, the conductivity mass is 0.13 mₑ in the ab plane and 0.30 along c, with a harmonic mean of 0.16. The density-of-states mass is 0.53 mₑ, and so the complexity factor is 6.1, which is that mass over the conductivity mass's harmonic mean in all three directions, both unrounded, to the power 3/2. Among the calculated states within 0.1 eV of the edge, the next band lies at least 0.06 eV lower at the same wavevector.", "The sums are corrected by the error that their k-mesh leaves in r²SCAN, which changes the mean mass by 5%.", "The edge itself lies off its valley's centre, 0.01 eV nearer the gap, where the first two levels part. The distance to the next band is taken from their mean."], "on_the_method": {"known_error": "We have no test on so narrow a gap, and in our tests on 15 crystals without moments and with gaps over 1 eV, HSE06's electron masses were typically 10% from the measured ones, while holes' are less sure."}}, "run_times": {"this_property": ["HSE06 single point with band energies (10 atoms, 49 k-points, bands at 3 k-points): 59 s on 16 vCPUs (AMD EPYC).", "r²SCAN single point with band energies, 2 runs (10 atoms, 25 k-points, bands at 55 k-points): 37 to 42 s each on 4 vCPUs (AMD EPYC).", "r²SCAN+SOC single point with band energies, 70 runs (10 atoms, 25 k-points): from 15 s (bands at 2 k-points) to 77 s (bands at 40 k-points) on 32 vCPUs, summing to 51 min.", "HSE06+SOC single point with band energies, 56 runs (10 atoms, 25 k-points): from 2.4 min (bands at 3 k-points) to 4.5 min (bands at 8 k-points) on 32 vCPUs, summing to 3.6 h.", "Together these used 142 vCPU-hours."]}}